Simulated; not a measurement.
{"formula": "Zr8Rh", "space_group": "I4/mmm", "property": "electric field gradients and quadrupole couplings", "method": {"name": "r²SCAN", "program": "dft", "known_error": "In our tests on 74 crystals, 83 quadrupole couplings of various elements lay typically 10% from the measured ones, and within 25% four times in five, though small ones can be far off."}, "notes": ["The gradients are for atoms at rest. Vzz is the tensor's principal value of largest size. A coupling is the size of eQVzz/h, for the isotope's tabulated quadrupole moment Q (Stone, IAEA, INDC(NDS)-0833, 2021). A site's number counts its element's sites in the structure's order."], "caution": "Some of these results are doubtful; see the notes after them.", "values": {"sites": {"Zr1": {"Vzz_1e21_V_per_m2": -5.57, "asymmetry": 0.69, "Vzz_axis": "at right angles to c", "isotope": "91Zr", "quadrupole_coupling_size_MHz": 23.7, "highest_NQR_line_MHz": 6.6}, "Zr2": {"Vzz_1e21_V_per_m2": 1.92, "asymmetry": 0.25, "Vzz_axis": "at right angles to c", "isotope": "91Zr", "quadrupole_coupling_size_MHz": 8.16, "highest_NQR_line_MHz": 2.42}, "Rh": {"Vzz_1e21_V_per_m2": 1.37, "asymmetry": 0.0}}}, "structure": {"cell": {"a": 10.842, "c": 3.31}, "sites": [["Zr", "8h", 0.3444, 0.3444, 0], ["Zr", "8i", 0.333, 0, 0], ["Rh", "2a", 0, 0, 0]], "relaxed_in": "r²SCAN", "starting_structure": "a calculated one from the Alexandria database"}, "ground_state": {"method": "r²SCAN", "program": "dft", "energy_above_hull_meV_per_atom": 101, "magnetic_order": "none"}, "notes_on_the_results": {"notes": ["At Rh, a coarser mesh of k-points may change the gradient by up to a quarter, or by 0.04 × 10²¹ V/m² where it is small."]}, "run_times": {"this_property": ["r²SCAN single point with electric field gradients (9 atoms, 2,187 k-points): 20 s on 16 vCPUs (AMD EPYC).", "r²SCAN single point with electric field gradients (9 atoms, 1,029 k-points): 27 s on 4 vCPUs (AMD EPYC).", "Together these used 7.1 vCPU-minutes."]}}